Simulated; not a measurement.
{"step": "CoCl2* + SiCl3* → CoCl* + SiCl4*", "face": "CoSi(100)", "about": "Part of a network of reactions for the thermal atomic layer deposition of CoSi on itself. The slab was cut from the crystal at rev-vdW-DF2's lattice (a = 4.419 Å), and is 7.5 Å thick, with its lowest 50% of atoms held and Co and Si outermost. In rev-vdW-DF2 it had the lowest surface energy, by only 1 to 3%, of 29 endings of 6 low-index faces that aren't polar, each in its smallest cell, at chemical potentials midway between those of the film's equilibria with its two neighbouring solids. In rev-vdW-DF2's tests of this slab with Cl, CO and an adatom, a finer k-mesh than the energies' moved an energy of adsorption by up to 0.008 eV (0.5%), a wider cell (where the site was the same) by 0.005 eV (0.3%), and more held layers by 0.01 eV (0.7%), where the percentages are of those energies' mean size. The clean slab has no moment in rev-vdW-DF2, but r²SCAN+rVV10 has a magnetic state that is 20 meV an atom lower, which isn't used.", "method": "Plane-wave PAW DFT in our DFT code. rev-vdW-DF2 made the structures and vibrations, from starts that learned potentials proposed, and r²SCAN+rVV10, optB88-vdW and RPBE are single points on those structures. optB88-vdW is close kin to rev-vdW-DF2, so their agreement shows little, and RPBE has no dispersion, so it binds large fragments too weakly. A star marks what is adsorbed. Each fragment is alone in its cell on a clean face, where a film that grows is crowded and rough. Energies are electronic, with no zero-point energy unless they say so. The slab is Co48Si48, with its lowest 48 atoms held, in a cell of 1.17 nm² by 25 Å, with a dipole correction. Its k-mesh is 2×2 shifted for structures and 3×3 for energies, which are extrapolated from a Gaussian smearing of 0.2 eV. Each energy had a search for lower electronic states. rev-vdW-DF2's also tested for a magnet, and the other methods have spin only where it found one. Wavenumbers are with the slab held still, so by the reduced mass the stretch of a bond to one of its atoms is too low, by up to about half where that atom is much the lighter. Reactants and products are each at their lowest found, and apart, from runs that aren't among those timed here. For a metal complex that any cycle doses, a whole silane, H2, O2, O3 and N2O, that is only among the forms in which it lands from the gas. Atoms count as bonded within 1.22 times the sum of their covalent radii plus 0.1 Å, and hollows of different stacking aren't told apart.", "search": "The learned potential PET-MAD began 18 scans and 40 guesses with the bonds half made, and refined the lowest, which it also tried at 24 other places. Another learned potential climbed from 32 copies of the lowest tops. DFT tried 3 of the lowest paths, and a lower one may exist. Moves between sites and conformers are taken to be faster than the step. One calculator jumped between all these structures, which is the likely cause of any warning on its trajectory's energy.", "known_errors": ["Against 15 barriers of small molecules on Ru, Rh, Ir and NiAl, derived from measurements (three are those of functionals that match molecular beams, one of them RPBE), the mean absolute error was 0.41 eV (46% of the mean size) in rev-vdW-DF2, 0.50 (55%) in r²SCAN+rVV10, 0.35 (39%) in optB88-vdW and 0.16 (18%) in RPBE. On average rev-vdW-DF2 put the 7 from the gas 0.56 eV (77%) too low, the 5 splittings on the surface 0.29 eV (31%) too low and the 3 recombinations 0.28 eV (22%) too high. In rev-vdW-DF2, 29 differences between them of over 0.2 eV (0.87 on average) were 58% off, and 86% had the right sign. So rev-vdW-DF2 missed our pass mark (0.2 eV and 25%, with differences under 50% off and 85% right in sign). RPBE met it. Trends between faces are barely tested. No measured case had a halogen, a precursor or a large ligand, or was on Mo or a silicide.", "In all 26 whole reactions that were checked against tabulated enthalpies (of metal halides, carbonyls and RuO₄), all four methods put the way from the gaseous precursor to the film too far uphill, by a mean 1.6 to 1.9 eV a molecule (47% to 57% of the mean size). Their spread doesn't show this error, and how it's shared among the steps is unknown.", "A random 162 steps were searched again on PET-MAD alone, about three times as hard and from another seed. In rev-vdW-DF2 its top was over 0.1 eV lower (about 14% of a typical barrier) in 24, and that much higher in 11. Only 10 of the lower ones were converged saddles that lead to the products, and those were at most 0.5 eV lower.", "As a test of the program alone, VASP made r²SCAN+rVV10 single points on the same structures for 1099 steps of smaller fragments without spin. Its barriers differed from our DFT code's by a mean 0.004 eV (0.6% of their mean size), and by at most 0.03."], "outcome": "The top is a saddle that was converged on DFT's forces, with a negative curvature along its mode. DFT relaxations from its two sides gave the structures before and after it. Those could stop at 0.05 eV/Å, so either may be a shelf and no true minimum.", "top_above_the_reactants_eV": {"rev-vdW-DF2": 1.27, "r²SCAN+rVV10": 1.37, "optB88-vdW": 1.26, "RPBE": 1.3, "range": "0.11 eV, 8% of their mean size (0.11 eV without RPBE)"}, "reaction_energy_eV": {"rev-vdW-DF2": 1.71, "r²SCAN+rVV10": 1.81, "optB88-vdW": 1.63, "RPBE": 1.27, "range": "0.54 eV, 34% of their mean size (0.18 eV without RPBE)", "signs": "agree"}, "rates": {"about": "By transition-state theory, at kT/h over the highest in free energy of the top and the two sides, with no tunnelling, diffusion or count of equivalent paths. Where two fragments meet, a constant is per site, and is to be multiplied by both coverages. The adsorbate's atoms vibrate harmonically on a rigid slab, with imaginary modes and those under 50 cm⁻¹ raised to that, which understates the entropy of what is loosely bound.", "°C": [200, 300, 400], "forward": {"rev-vdW-DF2_zero_point_change_to_the_top_eV": -0.02, "rev-vdW-DF2_prefactor_over_the_top_at_300_°C_per_s": "4.9e+12", "log10_rate_constant_per_s": {"rev-vdW-DF2": [-4.7, -1.5, 0.9], "r²SCAN+rVV10": [-5.8, -2.4, 0.1], "optB88-vdW": [-4.0, -0.8, 1.4], "RPBE": [-1.0, 1.4, 3.1], "range": [4.8, 3.8, 3.0], "range_without_RPBE": [1.8, 1.6, 1.3]}}, "backward": {"rev-vdW-DF2_zero_point_change_to_the_top_eV": -0.03, "rev-vdW-DF2_prefactor_over_the_top_at_300_°C_per_s": "1.2e+12", "log10_rate_constant_per_s": {"rev-vdW-DF2": [13.0, 13.1, 13.1], "r²SCAN+rVV10": [13.0, 13.1, 13.1], "optB88-vdW": [13.0, 13.1, 13.1], "RPBE": [12.1, 12.1, 12.1], "range": [0.9, 1.0, 1.0], "range_without_RPBE": [0.0, 0.0, 0.0]}}}, "in_rev-vdW-DF2": {"apart": {"CoCl2*": "Co to 3 Co and 2 Si; Cl to 1 Co (×2)", "SiCl3*": "Cl to 1 Co; Si to 1 Co", "CoCl*": "Co to 3 Co and 2 Si; Cl to 1 Co", "SiCl4*": "Cl to 1 Co"}, "along_the_path": {"before": {"eV_against_the_top_on_the_structures_mesh": -1.2, "parting_Co1–Cl2_Å": 2.2, "forming_Cl2–Si5_Å": 4.54, "bonded": "Co to 3 Co and 2 Si; Cl to 1 Co (×2); Cl to 1 Si; Si to 1 Co"}, "top": {"eV_against_the_top_on_the_structures_mesh": 0.0, "parting_Co1–Cl2_Å": 3.12, "forming_Cl2–Si5_Å": 2.57, "bonded": "Co to 3 Co and 2 Si; Cl to 1 Co (×3); Si to 1 Co"}, "after": {"eV_against_the_top_on_the_structures_mesh": 0.0, "parting_Co1–Cl2_Å": 3.23, "forming_Cl2–Si5_Å": 2.47, "bonded": "Co to 3 Co and 2 Si; Cl to 1 Co (×3); Si to 1 Co"}}, "at_the_top": {"bonds_to_the_slab_Å": {"Co1–Si(s)": [2.17, 2.22], "Co1–Co(s)": [2.57, 2.58, 2.75], "Cl2–Co(s)": [2.22], "Cl3–Co(s)": [2.31], "Si5–Co(s)": [2.27], "Cl7–Co(s)": [2.37]}, "own_bonds_Å": {"Co1–Cl3": 2.19, "Cl2–Si5": 2.57, "Cl4–Si5": 2.08, "Si5–Cl6": 2.08, "Si5–Cl7": 2.3}, "bader_charge_e": -1.11, "bader_charges_e": {"Co1": -0.01, "Cl2": -0.54, "Cl3": -0.51, "Cl4": -0.71, "Si5": 1.94, "Cl6": -0.71, "Cl7": -0.58}, "work_function_eV": {"clean": 4.79, "with_it": 5.52}, "d_band_centre_of_the_bonded_atoms_when_clean_eV": -1.12, "moment_of_the_cell_μB": 1.27, "largest_move_of_a_slab_atom_Å": 0.33, "wavenumbers_cm-1": "37i 27 59 70 75 86 101 114 145 149 156 166 181 195 216 244 257 288 330 485 522", "structure_Å": "Co1 0.00 0.00 1.13; Cl2 2.64 1.32 2.14; Cl3 -0.82 -1.68 2.28; Cl4 3.13 4.25 3.39; Si5 4.47 3.12 2.26; Cl6 5.52 1.81 3.48; Cl7 6.11 4.74 2.24; Co(s) -1.63 0.19 -0.86; Si(s) 0.56 -0.80 -0.81; Si(s) -0.02 1.94 0.06; Co(s) -1.03 -2.32 0.08; Co(s) 2.19 0.77 0.04; Co(s) 5.20 3.86 0.25"}}, "notes": ["SiCl4* is taken as it lands from the gas, with no full bond from its Si to the slab. A form with one may be much lower, and may be the one in which it lands on another face.", "In rev-vdW-DF2, r²SCAN+rVV10, optB88-vdW the top lies below the reactants or the products, so the barrier is only the rise to the higher of those."], "doubts": ["Some of these results are doubtful; see the notes after them."], "notes_on_the_results": {"doubts": ["CoCl* has a moment, but r²SCAN+rVV10 would make the whole slab a magnet. So that method ran without spin, and its energy includes rev-vdW-DF2's change with spin, of -0.07 eV.", "The top has a moment, but r²SCAN+rVV10 would make the whole slab a magnet. So that method ran without spin, and its energy includes rev-vdW-DF2's change with spin, of -0.02 eV.", "The minimum just after the top lies 0.42 eV below the products apart, so the way back from there is that much higher."]}, "run_times": ["a search for a fragment's poses with the learned potential PET-MAD (99 atoms): 795 s on 16 vCPUs (AMD EPYC).", "a search for a step's saddles with the learned potential PET-MAD (103 atoms): 3,166 s on 16 vCPUs (AMD EPYC).", "rev-vdW-DF2 search for a saddle and its ends in our DFT code, with the learned potential PET-MAD choosing the steps, 2 runs (103 atoms): 1,419 to 2,318 s each on 16 vCPUs (AMD EPYC).", "rev-vdW-DF2 relaxation of a slab in our DFT code (96 atoms): 26 s on 16 vCPUs (AMD EPYC).", "rev-vdW-DF2 single point on a slab in our DFT code, with a search for lower electronic states, 3 runs (96 to 103 atoms): 18 to 381 s each on 16 vCPUs (AMD EPYC).", "r²SCAN+rVV10 single point on a slab in our DFT code, with a search for lower electronic states, 2 runs (96 to 103 atoms): 173 to 232 s each on 16 vCPUs (AMD EPYC).", "optB88-vdW single point on a slab in our DFT code, with a search for lower electronic states (96 atoms): 42 s on 16 vCPUs (AMD EPYC).", "RPBE single point on a slab in our DFT code, with a search for lower electronic states (96 atoms): 36 s on 16 vCPUs (AMD EPYC).", "searches for saddles and their ends with a learned potential, and not DFT (103 atoms): 28 s on one shared H100.", "rev-vdW-DF2 single point on a slab in our DFT code, with a search for lower electronic states (103 atoms): 383 s on 32 vCPUs (AMD EPYC).", "optB88-vdW single point on a slab in our DFT code, with a search for lower electronic states (103 atoms): 878 s on 32 vCPUs (AMD EPYC).", "RPBE single point on a slab in our DFT code, with a search for lower electronic states (103 atoms): 835 s on 32 vCPUs (AMD EPYC).", "rev-vdW-DF2 force constants of an adsorbate by finite differences in our DFT code, 2 runs (103 atoms): 511 to 878 s each on 16 vCPUs (AMD EPYC)."]}